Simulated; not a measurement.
{"property": "XPS core-level shifts at a defect", "host": "wurtzite AlN", "formula": "AlN", "space_group": "P6_3mc", "defect": "Y on a site of Al next to a vacancy of N", "symbol": "Y_Al–v_N(+3)", "charge": 3, "series": ["Core-level shifts of Y in wurtzite AlN", "Core-level shifts of the host's atoms around a guest on a site of Al next to a vacancy of N in wurtzite AlN"], "method": "Every value is calculated by DFT, and not measured, in the plane-wave PAW program VASP 6.6.1. The cell has 160 sites, on a lattice from r²SCAN in our DFT code, with one mean-value k-point, a cutoff of 410 eV and the PAW files Al_GW, N and Y_sv. The start is the lowest state of this charge in an earlier search of many sites, shapes and spins, in r²SCAN and HSE06. Its relaxation is in the meta-GGA r²SCAN, as a closed shell. That state's bonds, charges and core levels are used to choose at most three atoms, within 5.5 Å of the defect. On that structure, r²SCAN, the screened hybrid HSE06 and the GGA PBEsol give each one's binding energy as the difference of two total energies (ΔSCF), without and with a whole core hole. Its electron leaves the cell, the valence electrons relax, and the atoms and the other core electrons are held. The hole has no spin, and there is no spin–orbit coupling. Such an energy holds a constant of the PAW file, so only its shift is given, from a reference in the same supercell. Our own code aligns each cell with the perfect one by its far atoms' core levels, and takes out the potential of a charged defect's images, as Kumagai and Oba's point charges (Phys. Rev. B 89, 195205) in the crystal's calculated static permittivity. Bader charges are from critic2, with the smooth valence density summed in the whole density's basins, so they can differ from all-electron ones. The warm-ups start from neutral atoms' density, which in a charged cell draws a harmless warning from VASP's mixer (BRMIX).", "definitions": "A positive shift is to a higher binding energy. It's that between two peaks of one sample, with one Fermi level, in the limit of few defects. A defect that moves the Fermi level also moves all the peaks together, which isn't counted. A charged defect's own potential is counted, with no screening by free carriers or by a nearby defect of the other sign. The initial-state part is from the Kohn–Sham core level in the ground state, and the screening part is the rest, which is negative where the electrons screen the hole better than at the reference. The final state is the one that an SCF with a closed shell reached, and there are no satellites, widths or intensities. Few atoms lie beside a dilute defect, so a shift doesn't show that its peak could be seen. A small v is a vacancy.", "lab_check": "This method missed its lab check, whose mark was a mean miss of 25%. On 36 shifts of a host's atom with one or two known bonds changed, r²SCAN's mean miss was 0.63 eV, or 56% of the measured shifts' mean size (59% in HSE06 and 52% in PBEsol). Of the 34 that were measured at 0.3 eV or more, it gave 33 the right sign and 1 almost no shift, but it gave the smaller shift of Si–H in silicon the wrong sign. All are lines of O, C, Si, Ge or As, so no metal's line was checked, and none was measured at a lone defect in a bulk crystal. They are of the same bond at a surface, at an interface or in a film, where its strain, screening and charge differ. Our shift was too large in 13 of the 14 where our defect was charged (mostly O–H), and too small in 15 of the 22 where it was neutral. On 6 shifts between two forms of a guest, mostly in heavily doped or implanted samples, r²SCAN's mean miss was 2.55 eV (89%), with every sign right. Most of that miss is from two shifts in SiO₂ between forms of opposite charge, which it made about 2.5 times too large.", "known_error": "In our tests in r²SCAN, a cell about twice as large moved 35 shifts at 16 charged defects by a mean 0.02 eV (1.5% of their mean size) and at most 0.08, and 12 shifts at 6 neutral ones by a mean 0.04 eV (6%) and at most 0.15, at a deep defect in silicon. A cutoff of 600 eV with harder PAW files for the light elements moved 20 shifts by a mean 0.01 eV (0.7%). Like atoms' core levels in the perfect cells differ by up to 0.04 eV, and mostly by under 0.01, so a shift of under 0.1 eV means little. Searching 61 defects again, with three times the random moves, found a lower state at 7 of their 183 stable charges (4%).", "notes": ["In our tests on a few gas molecules, the frozen core of this PAW file for Al put two Al 2p shifts a mean 0.15 eV (12%) off all-electron ΔSCF's in PySCF."], "lines": [{"line": "Y 3d", "atom": "Y1", "which": "the defect's own Y", "neighbours_in_r²SCAN": "4 N at 2.14 to 2.83 Å", "Bader_charge_in_r²SCAN_e": 1.92, "against": "the line of Y_Al(0) in the same crystal", "shift_eV": {"r²SCAN": 2.71, "HSE06": 2.78, "PBEsol": 2.58}, "agreement_between_methods": "The three methods agree on the sign. They span 0.20 eV, or 7% of their mean size.", "parts_in_r²SCAN_eV": {"initial_state": 2.9, "screening": -0.19}, "alignment_and_images_included_in_r²SCAN_eV": 1.13, "reference_sites_in_r²SCAN": [{"neighbours": "5 N at 2.16 to 2.92 Å", "Bader_charge_e": 1.95}]}, {"line": "N 1s", "atom": "N2", "which": "the N whose bonds the defect changes most, or one of several such, which is on or near a site of its own, 2.1 Å from the nearest part of the defect", "neighbours_in_r²SCAN": "3 Al at 1.87 to 1.88 Å and 1 Y at 2.14 Å", "Bader_charge_in_r²SCAN_e": -2.22, "against": "the line of N in the perfect crystal", "shift_eV": {"r²SCAN": 0.82, "HSE06": 0.83, "PBEsol": 0.86}, "agreement_between_methods": "The three methods agree on the sign. They span 0.04 eV, or 5% of their mean size.", "parts_in_r²SCAN_eV": {"initial_state": 1.04, "screening": -0.22}, "alignment_and_images_included_in_r²SCAN_eV": 1.13, "reference_sites_in_r²SCAN": [{"neighbours": "4 Al at 1.89 to 1.90 Å", "Bader_charge_e": -2.4}]}, {"line": "Al 2p", "atom": "Al7", "which": "the Al whose bonds the defect changes most, or one of several such, which is on or near a site of its own, 2.7 Å from the nearest part of the defect", "neighbours_in_r²SCAN": "4 N at 1.83 to 2.10 Å and 3 Al at 2.60 Å", "Bader_charge_in_r²SCAN_e": 2.37, "against": "the line of Al in the perfect crystal", "shift_eV": {"r²SCAN": 1.73, "HSE06": 1.77, "PBEsol": 1.67}, "agreement_between_methods": "The three methods agree on the sign. They span 0.10 eV, or 6% of their mean size.", "parts_in_r²SCAN_eV": {"initial_state": 1.75, "screening": -0.02}, "alignment_and_images_included_in_r²SCAN_eV": 1.12, "reference_sites_in_r²SCAN": [{"neighbours": "4 N at 1.89 to 1.90 Å", "Bader_charge_e": 2.4}]}], "structure_in_r²SCAN": {"shape": "One Y lies 0.41 Å from a 4-fold site of Al, with 4 N at 2.14 to 2.83 Å. A 4-fold site of N is empty, 1.50 Å from the Y. Of the host's other atoms, these have drawn together: Al–N from 3.08 to 2.10 Å.", "largest_force_eV_per_Å": 0.03, "triplet_above_the_closed_shell_at_this_structure_and_k_point_eV": 2.2, "nearest_and_most_shifted_atoms": {"columns": "atom, x, y and z (Å from the defect's middle), Bader charge (e), and initial-state shift (eV; Al 2p, N 1s and Y 3d) from its own site in the perfect crystal, or for one of the defect's own atoms from its reference", "rows": ["Y1 0.000 0.728 0.182 +1.92 +2.90", "N2 -1.661 2.008 -0.239 -2.22 +1.04", "N3 1.662 2.010 -0.240 -2.22 +1.05", "N4 -0.002 1.030 2.375 -2.26 +1.02", "Al5 -1.971 -1.900 0.567 +2.30 +2.12", "Al6 1.971 -1.902 0.566 +2.30 +2.12", "Al7 -0.001 -0.752 -2.877 +2.37 +1.75", "N8 0.000 1.077 -2.623 -2.39 +1.92", "N9 1.543 -1.625 2.304 -2.39 +1.94", "N10 -1.543 -1.626 2.305 -2.39 +1.93", "Al11 -1.612 2.007 -2.121 +2.40 +1.09", "Al12 1.612 2.007 -2.122 +2.40 +1.10", "N13 3.097 -0.714 -0.198 -2.40 +1.91", "N14 -3.097 -0.713 -0.198 -2.39 +1.91", "N15 1.581 -1.647 -2.708 -2.39 +1.52", "N16 -1.582 -1.647 -2.709 -2.39 +1.51", "N17 0.000 -0.721 -4.974 -2.44 +2.09"]}, "references": {"Y_Al(0)": "One Y lies on a 4-fold site of Al, with 5 N at 2.16 to 2.92 Å."}, "primitive_cell_Å": ["3.1071 0.0000 0.0000", "-1.5536 2.6908 0.0000", "0.0000 0.0000 4.9789"], "supercell_matrix": [[-4, 0, 0], [1, -2, 2], [2, 5, 0]], "nearest_image_Å": 12.4}, "run_times": ["r²SCAN relaxation in VASP, with core levels and a triplet's single point, 2 runs (159 to 160 atoms): 671 to 799 s each on 16 vCPUs (AMD EPYC, Intel Xeon).", "r²SCAN relaxation of the perfect cell in VASP, with core levels (160 atoms): 205 s on 16 vCPUs (AMD EPYC).", "r²SCAN single point in VASP, and its Bader charges in critic2, 3 runs (159 to 160 atoms): 231 to 281 s each on 16 vCPUs (AMD EPYC).", "r²SCAN single points without a core hole and with each, in VASP, from a semilocal warm-up, 4 runs (159 to 160 atoms): 252 to 734 s each on 16 vCPUs (AMD EPYC).", "HSE06 single point without a core hole, in VASP, from a semilocal warm-up, 3 runs (159 to 160 atoms): 615 to 896 s each on 16 vCPUs (AMD EPYC, Intel Xeon).", "HSE06 single point with a core hole, in VASP, from a semilocal warm-up, 6 runs (159 to 160 atoms): 383 to 680 s each on 16 vCPUs (AMD EPYC, Intel Xeon).", "PBEsol single points without a core hole and with each, in VASP, from a semilocal warm-up, 4 runs (159 to 160 atoms): 89 to 404 s each on 16 vCPUs (AMD EPYC, Intel Xeon).", "PBEsol single point without a core hole, in VASP, from a semilocal warm-up (160 atoms): 59 s on 16 vCPUs (Intel Xeon)."]}